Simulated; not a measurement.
{"formula": "NdNbO4", "space_group": "C2/c", "property": "large polarons", "method": {"name": "r²SCAN, by Fröhlich's model and Feynman's solution of it, from the band masses, the Born charges and the vibrations at Γ", "program": "our DFT code", "known_error": "In our tests on six simple semiconductors and halides, the electrons' coupling lay within 20% of the value that follows from measurements in five (listed by Devreese, arXiv:cond-mat/0004497) and was half of it in CuCl (whose measured phonon we took from memory), and holes, edges of d or f bands and compounds of Pb, Bi or Po weren't tested; none of those tests used our PAW files with 4f in the core."}, "notes": ["With 4f held in the core, the band edges are those of the other electrons, and the real crystal may have a 4f level between them.", "Masses are in electron masses, at the polar phonons' energy from each band edge, and α is the Fröhlich coupling. The model leaves out short-range forces, which can trap a carrier whatever its α.", "Here k is in the reciprocal vectors of the cell that is given.", "The remaining notes are on the crystal's structure and ground state.", "Nd is calculated as trivalent, with its 4f electrons held in the core, so their moment and levels are left out. Its PAW file is pslibrary's, regenerated with an added f projector that was set by agreement with VASP.", "The gap in r²SCAN is usually too narrow, but the 4f levels that are left out, above all Pr's and Tb's, can really lie inside a wide gap, and make the real one narrower still."], "structure": {"cell": {"a": 7.303, "b": 11.363, "c": 5.197, "beta": 131.76}, "sites": [["Nd", "4e", 0, 0.1284, 0.25], ["Nb", "4e", 0, 0.608, 0.25], ["O", "8f", 0.1527, 0.2928, 0.6598], ["O", "8f", 0.2421, 0.4665, 0.1852]], "relaxed_in": "r²SCAN", "starting_structure": "a measured one from the Crystallography Open Database"}, "values": {"electron_frohlich_coupling": 3.1, "electron_polaron_binding_meV": 196, "electron_polaron_mass_m_e": 2.5, "hole_frohlich_coupling": 4.05, "hole_polaron_binding_meV": 261, "hole_polaron_mass_m_e": 6.9, "mean_longitudinal_polar_phonon_meV": 61}, "ground_state": {"method": "r²SCAN", "program": "our DFT code", "energy_above_hull_meV_per_atom": 0, "magnetic_order_without_4f_moments": "none"}, "notes_on_the_results": {"notes": ["ε∞ is 4.40 and ε₀ is 20.6, and 1/ε∞ − 1/ε₀, as a mean over directions, is 0.174. The longitudinal polar modes that screen most lie between 25 and 103 meV. One mean stands for them only roughly.", "Electrons, at the zone-boundary point k = (0, 1, 0): the conductivity mass is 1.2, and α uses ⟨√m⟩² = 1.3. Summed over the polar modes, α is 3.10, and with a mean phonon of 61 meV the length √(ħ/2mω) is 7.0 Å. The polaron is bound by 196 meV, and its mass is 2.5. Another valley at a point near k = (0.11, 0, 0.38), 0.06 eV further from the gap, is left out.", "Holes, at Γ: the conductivity mass is 2.1, and α uses ⟨√m⟩² = 2.2. Summed over the polar modes, α is 4.05, and with a mean phonon of 61 meV the length √(ħ/2mω) is 5.3 Å. The polaron is bound by 261 meV, and its mass is 6.9. With the band's anisotropy, the coupling adds to the polaron's mass, to first order, as α = 4.90 would in a round band. By direction and band, the masses run from about 1.0 to 8.0 or more, so one mass stands for them only roughly. So heavy a carrier, with so short a length, may really be a small polaron, which this model doesn't describe. The band is no ellipsoid, and by a rough estimate its warping could change the polaron's mass by a tenth to a fifth. Another valley at a point near k = (0.25, 1, −0.32), 0.07 eV further from the gap, is left out.", "Each band within 0.12 eV of an edge is calculated out to 0.4 Å⁻¹ from it, and interpolated smoothly between the calculated directions. The conductivity mass is from the carriers' mean squared speed in those bands, by Boltzmann's weights. Their kT is set to two fifths of the phonons' energy, so that a parabolic band's current would be carried at that energy.", "For the coupling and the range of masses, a band is taken as a parabola in each direction, which understates α and the polaron's mass where it flattens further out. Where it doesn't reach the phonons' energy, the parabola is fitted where it comes nearest to that, and is rough. In the coupling, a split-off band counts by its Boltzmann factor at 300 K, or is left out if it's over 0.04 eV away and flat in some direction. A polaron's mass is the conductivity mass times the factor that Feynman's whole solution gives for the ellipsoid that best fits its band."]}, "run_times": {"this_property": ["Our DFT code, r²SCAN DFPT Γ-point phonons, permittivity and Born charges with their ground state (12 atoms, 60 k-points): 3.5 min on 16 vCPUs (AMD EPYC).", "Our DFT code, r²SCAN single point with band energies, 2 runs (12 atoms, 60 k-points, bands at 105 k-points): 7 to 8 s each on 16 vCPUs (AMD EPYC).", "Our DFT code, r²SCAN single point with band energies, 6 runs (12 atoms, 60 k-points): from 7 s (bands at 15 k-points) to 9 s (bands at 23 k-points) on 4 vCPUs (AMD EPYC), summing to 48 s.", "Our DFT code, r²SCAN single point with band energies, 5 runs (12 atoms, 60 k-points, bands at 8 k-points): 5 to 25 s each on 16 vCPUs (Intel Xeon), summing to 60 s.", "Together these used 78 vCPU-minutes."]}}